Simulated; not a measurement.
{"formula": "Mg6Pd5In", "space_group": "Immm", "property": "Bader charges", "method": {"name": "r²SCAN, with Bader's analysis of the density", "program": "our DFT code", "known_error": "In our tests on over 100 crystals, our DFT code's and VASP's mean charges of an element differed by 0.01 e in the median, and by about 0.3 e at most, in perchlorates, where our DFT code's match a calculation with all the electrons."}, "notes": ["Sites are numbered by element in the order of the structure's list, and are given only where an element's atoms differ by 0.05 e or more.", "A Bader charge is not an oxidation state: in a salt it's usually smaller, and in an alloy it also counts how the atoms share the space.", "Our own script averages the atoms' charges, and gives any maximum of the density on a bond between two like atoms of a non-metal or metalloid to those atoms.", "Electrons between the atoms, as in an electride, count as an atom's unless the density has a maximum there."], "values": {"mean_charges_e": {"Mg": 1.58, "Pd": -1.73, "In": -0.83}, "charges_of_unlike_sites_e": {"Pd1": -1.78, "Pd2": -1.76, "Pd3": -1.66}, "mean_basin_volumes_Å3": {"Mg": 5.7, "Pd": 27.6, "In": 27.1}}, "structure": {"cell": {"a": 4.499, "b": 6.571, "c": 13.496}, "sites": [["Mg", "4g", 0, 0.2251, 0], ["Mg", "8l", 0, 0.2629, 0.3257], ["Pd", "2b", 0, 0.5, 0.5], ["Pd", "4i", 0, 0, 0.1685], ["Pd", "4j", 0.5, 0, 0.3426], ["In", "2c", 0.5, 0.5, 0]], "relaxed_in": "r²SCAN", "starting_structure": "a calculated one from the Alexandria database"}, "ground_state": {"method": "r²SCAN", "program": "our DFT code", "energy_above_hull_meV_per_atom": 15, "magnetic_order": "none"}, "run_times": {"this_property": ["Our DFT code, r²SCAN single point with Bader charges (12 atoms, 432 k-points): 34 s on 4 vCPUs (AMD EPYC)."]}}